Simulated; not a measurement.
{"formula": "RbK3Zn2Sn2", "space_group": "Pm", "property": "spin–orbit splittings at the band edges", "method": {"name": "r²SCAN with spin–orbit coupling", "program": "dft", "known_error": "In our tests on 11 semiconductors with no atom heavier than tellurium, r²SCAN's split-off energies were typically 5% under the measured ones (in Carrier and Wei, arXiv:cond-mat/0403409), while its gaps are usually too narrow, and its spin splittings have had only one test against measurement (Sakano et al., arXiv:1205.3005)."}, "notes": ["The bands, and so the gap, were made self-consistent with spin–orbit coupling, with no atom moved.", "Coordinates of k are in the reciprocal axes of the conventional cell."], "caution": "The crystal's structure or ground state is in some doubt; see the notes after the results.", "structure": {"cell": {"a": 6.742, "b": 6.436, "c": 7.023, "beta": 106.59}, "sites": [["Rb", "1a", 0, 0, 0], ["K", "1a", 0.3416, 0, 0.6668], ["K", "1b", 0.0581, 0.5, 0.3557], ["K", "1b", 0.7146, 0.5, 0.686], ["Zn", "2c", 0.5327, 0.2501, 0.1769], ["Sn", "1a", 0.7667, 0, 0.4323], ["Sn", "1b", 0.2917, 0.5, 0.9267]], "relaxed_in": "r²SCAN", "starting_structure": "a calculated one from the Open Quantum Materials Database"}, "values": {"r²SCAN_gap_without_the_coupling_eV": 0.48, "r²SCAN_gap_with_the_coupling_eV": 0.49, "valence_top_at": "zone-boundary point k = (0.5, 0, −0.5)", "conduction_bottom_at": "near k = (0.04, 0, 0.04)", "valence_spin_splitting_meV": 0, "valence_spin_splitting_coefficient_α_eV_Å": "under 0.05", "conduction_spin_splitting_meV": 4}, "ground_state": {"method": "r²SCAN", "program": "dft", "energy_above_hull_meV_per_atom": 2, "magnetic_order": "none"}, "notes_on_the_results": {"notes": ["Without the coupling, neither edge is a threefold level that lies clear of the other bands, so no split-off energy is given.", "Spins at the valence edge: the band's two branches lie within 1 meV of each other. Near the zone-boundary point k = (0.5, 0, −0.5) they have no splitting that is linear in k, or one with a coefficient under 0.05 eV Å. The fit gives about 0.010, which is too small to be resolved here.", "Spins at the conduction edge: the band's two branches lie 3.5 meV apart. The edge lies 0.064 Å⁻¹ from Γ, where time reversal makes them meet, and 7.1 meV lower than the band there. That is more than the splitting, so the edge has been moved by something else, and no linear coefficient describes it. Close to Γ the band's branches part by 2αk, with α of 0.07 eV Å along [0 1 0], under 0.05 roughly along [1 0 3], and next to nothing at right angles to both, which doesn't count as the edge's.", "The remaining notes are on the crystal's structure and ground state.", "In r²SCAN, a gap as narrow as this crystal's is often half the real one, or less."]}, "run_times": {"this_property": ["r²SCAN+SOC single point with band energies (8 atoms, 60 k-points, with a search for the band edges over many further k-points): 24 s on 16 vCPUs (AMD EPYC)."]}}